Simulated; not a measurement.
{"formula": "PbTbCuSe3", "space_group": "Pnma", "property": "refractive index and optical absorption", "method": {"name": "r²SCAN by independent particles, moved to HSE06's gap, without excitons, local fields, phonons or spin–orbit coupling", "program": "Our DFT code (and our DFT code for the ground state's spin–orbit coupling)", "known_error": "We have no test with 4f electrons held in the core, and in our tests on 54 other crystals with direct gaps over 1.2 eV, it missed the refractive index measured below the gap by 3% on average."}, "notes": ["If p, d or f levels of Pb form a band edge, spin–orbit coupling mixes them, which can brighten a weak or forbidden transition, though not one that parity forbids, and can shrink the spread between polarisations. The 4f electrons of Tb are held in the core, so every transition from or to them is missing, and the real crystal can absorb light below these onsets.", "The onsets share the error of HSE06's gap. In our tests on 56 compounds of Tl, Pb or Bi, HSE06 without spin–orbit coupling missed the measured gap by 0.5 eV on average, and was usually too wide.", "The remaining notes are on the crystal's structure and ground state.", "Tb is calculated as trivalent, with its 4f electrons held in the core, so their moment and levels are left out. Its PAW file is pslibrary's, regenerated with an added f projector that was set by agreement with VASP.", "r²SCAN puts Cu's and Ag's filled d levels too high, so such a compound's gap is typically 0.6 to 1.1 eV too narrow, and can close.", "With spin–orbit coupling a gap in r²SCAN is usually too narrow, so it needn't be nearer the real one than the gap without."], "values": {"refractive_index_at_long_wavelengths": 3.05, "electronic_permittivity": 9.32, "refractive_index_at_589_nm": 3.53, "refractive_index_at_589_nm_by_polarisation": {"along a": 3.47, "along b": 3.69, "along c": 3.44}, "birefringence_at_long_wavelengths": 0.109, "birefringence_at_589_nm": 0.243, "abbe_number": null, "onset_of_direct_absorption_at_1_per_μm_eV": 2.2, "onset_above_band_gap_eV": 0.09, "onset_of_direct_absorption_at_10_per_μm_eV": 2.7, "direct_absorption_at_589_nm_per_μm": 0, "efficiency_of_an_ideal_solar_cell_0.5_μm_thick_by_direct_absorption_percent": 17.3}, "structure": {"cell": {"a": 10.653, "b": 4.06, "c": 13.563}, "sites": [["Pb", "4c", 0.2207, 0.25, 0.004], ["Tb", "4c", 0.4792, 0.25, 0.2422], ["Cu", "4c", 0.2648, 0.25, 0.7217], ["Se", "4c", 0.0914, 0.25, 0.606], ["Se", "4c", 0.2334, 0.25, 0.3294], ["Se", "4c", 0.4525, 0.25, 0.6155]], "relaxed_in": "r²SCAN", "starting_structure": "a calculated one from the Materials Project"}, "ground_state": {"method": "r²SCAN", "program": "Our DFT code, and our DFT code for spin–orbit coupling", "energy_above_hull_meV_per_atom": 0, "magnetic_order_without_4f_moments": "none"}, "notes_on_the_results": {"notes": ["Every transition is moved up by 0.54 eV, which makes the least direct gap 2.14 eV, as in HSE06. The band gap in HSE06 is 2.11 eV, and without phonons nothing is absorbed between the two.", "The transition across r²SCAN's least direct gap, at Γ, is weak: its Kane energy 2|p|²/m is 0.78 eV, as a mean over polarisations (0.00 along a, 2.3 along b and 0.00 along c). The first transition at that point whose mean Kane energy is 1 eV or more lies 0.60 eV higher.", "Some polarisation reaches 1 per μm at 2.14 eV, and at 2.49 eV all of them do, a spread of 0.36 eV. By axis, it is first reached at 2.31 eV along a, 2.14 eV along b and 2.49 eV along c.", "Up to 9 eV, the mean ε₂, smoothed by 0.1 eV, has peaks of 18 at 3.6 eV and 4.6 at 8.6 eV.", "The mean index rises by 0.5342 from 656 to 486 nm, for an Abbe number of 4.8, which doesn't count, since the crystal absorbs at or near those wavelengths.", "The mean indices, the absorption, its onsets and the efficiency are from n and k averaged over the three principal polarisations, whose permittivities are the eigenvalues of the complex tensor. The electronic permittivity is the mean of those eigenvalues in the static limit, and so needn't be the mean index squared.", "Sunlight (AM1.5G) offers 12.4 mA/cm² above the band gap of 2.11 eV, of which a film 500 nm thick on a mirror, with no reflection at its front, absorbs 10.4. With only the radiative loss of a perfect absorber with that gap, a film's efficiency would be 17.3%.", "Spin–orbit coupling, which is left out, narrows the least direct gap by an estimated 0.25 eV, and may move the onsets by as much. The absorption at 589 nm could then be much stronger. A solar cell's efficiency could be far from this one. That estimate is from r²SCAN's gaps with and without the coupling, in our DFT code.", "The remaining notes are on the crystal's structure and ground state.", "The earlier builds can't add it with PAW files that hold 4f electrons in the core. The two runs' gaps are 1.11 eV with the coupling and 1.51 eV without it, and the gap that is given adds that change to the ground state's own."]}, "run_times": {"this_property": ["Our DFT code, HSE06 single point with band energies (24 atoms, 24 k-points, bands at 7 k-points): 8.7 min on 32 vCPUs (AMD EPYC).", "Our DFT code, r²SCAN single point with independent-particle optics (24 atoms, 36 k-points, 18-point k-mesh for the optics, 311 bands, k·p interpolation between the k-points): 5.7 min on 4 vCPUs (AMD EPYC).", "Our DFT code, r²SCAN single point with independent-particle optics (24 atoms, 36 k-points, 1 k-point for the optics, 62 empty bands): 84 s on 4 vCPUs (AMD EPYC).", "Together these used 5.1 vCPU-hours."]}}